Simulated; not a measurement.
{"formula": "HfRh4Zn3", "space_group": "R-3m", "property": "orbital make-up of the electronic states", "method": {"name": "r²SCAN, with Löwdin's projections of the states", "program": "our DFT code", "known_error": "In our tests on 61 crystals, our DFT code and VASP agreed within 0.05 eV on a centre and 1 point on a share nine times in ten, but another choice of orbitals often changes a share by 10 to 60% of itself, and typically moves a centre by 0.1 eV, or by 0.3 for an early metal's d and 0.7 for a metal's p."}, "notes": ["Our DFT code projects the states on free atoms' orbitals, made orthogonal by Löwdin's method, and our own script averages over energy, so counts and shares are approximate.", "A shell's centre is the mean energy of the middle 80% of its filled states, over all its element's atoms, and its marks are the means around their 10% and 90% points. Its count includes its share of the bonds, so a formally empty shell has one too.", "In our tests against measurement (in arXiv:1505.05245 and arXiv:2007.11150), r²SCAN put the d states of Zn and Cd 1.6 to 3.2 eV too high.", "Energies are from the Fermi level, and states are counted down to −12 eV, or −17 for Hf 5d and Zn 3d. A shell may have gaps between its marks, so its centre is a mean and needn't be a level. Weight in a distant band can pull a mark far out, and the centre too.", "Densities of states are of both spins, and are converged to about 5%, except beside narrow peaks and in dips. Those at the Fermi level are averaged over about 0.1 eV, so beside a steep edge they take in its tail.", "The rest of the states lies in shells that aren't named, such as most elements' outer s, or in no orbital, as between the atoms. Most metals' empty p shells aren't projected on, so their neighbours' counts and shares take in part of that weight.", "These states are calculated without spin–orbit coupling, which would split Hf 5d."], "values": {"filled_shells": {"Hf 5d": {"electrons_per_atom": 3.0, "centre_eV": -3.22, "lower_mark_eV": -5.9, "upper_mark_eV": -1.3}, "Rh 4d": {"electrons_per_atom": 8.6, "centre_eV": -2.36, "lower_mark_eV": -4.6, "upper_mark_eV": -0.8}, "Zn 3d": {"electrons_per_atom": 10.0, "centre_eV": -6.92, "lower_mark_eV": -7.2, "upper_mark_eV": -6.1}}, "states_at_the_fermi_level_per_eV_per_atom": 0.4, "mean_states_per_eV_per_atom_in_ranges_from_the_fermi_level": {"−1.5 to 0 eV": 0.91, "−0.3 to 0 eV": 0.43, "0 to 0.3 eV": 0.34, "0 to 1.5 eV": 0.31}, "shares_at_the_fermi_level_percent": {"Rh 4d": 64, "Hf 5d": 8, "Zn 3d": 1, "the rest": 27}, "states_at_the_fermi_level_per_eV_per_atom_of_its_element": {"Hf 5d": 0.24, "Rh 4d": 0.51, "Zn 3d": 0.014}}, "structure": {"cell": {"a": 4.325, "c": 21.048}, "sites": [["Hf", "3a", 0, 0, 0], ["Rh", "6c", 0, 0, 0.1268], ["Rh", "6c", 0, 0, 0.3778], ["Zn", "3b", 0, 0, 0.5], ["Zn", "6c", 0, 0, 0.2492]], "relaxed_in": "r²SCAN", "starting_structure": "a calculated one from the Alexandria database"}, "ground_state": {"method": "r²SCAN", "program": "our DFT code", "energy_above_hull_meV_per_atom": 16, "magnetic_order": "none"}, "notes_on_the_results": {"notes": ["Within 1.5 eV of the Fermi level the density of states, per eV and atom and averaged over about 0.1 eV, is highest (1.68) at the lower end of that range. Within 1.5 eV of the Fermi level it is lowest (0.15) at +0.60 eV.", "The remaining notes are on the crystal's structure and ground state.", "The crystal lies 16 meV per atom above another structure of this formula, one from OQMD in space group P4/mmm."]}, "run_times": {"this_property": ["Our DFT code, r²SCAN single point with density of states (8 atoms, 10×10×10 k-mesh, 18×18×18 k-mesh for the density of states): 31 s on 16 vCPUs (AMD EPYC)."]}}